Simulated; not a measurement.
{"formula": "Cu3Sb", "space_group": "Pmmn", "property": "Raman spectrum", "method": {"name": "harmonic modes at Γ, from force constants by perturbation theory in r²SCAN", "program": "The DFT code, with our own scripts for the modes and their symmetries", "known_error": "In our tests on 8 metals, half of 23 measured Raman lines were met within 2.1%, but three were 13 to 15% off."}, "notes": ["Only a few kinds of bond are examined in naming a mode's motion, so it may also stretch others.", "The lines' areas aren't calculated.", "The k-points can move a metal's low modes far: in our tests a denser mesh raised one by half in one metal, and made a large imaginary one real in another.", "The values leave out spin–orbit coupling.", "The remaining notes are on the crystal's structure and ground state.", "A real form can lie above another if it is made at high pressure or temperature. DFT can also misrank two forms, as r²SCAN puts rutile above anatase, and hcp Co above bcc."], "caution": "Some of these results are doubtful; see the notes after them.", "structure": {"origin_choice": 2, "cell": {"a": 4.243, "b": 5.447, "c": 5.054}, "sites": [["Cu", "2a", 0.25, 0.25, 0.2171], ["Cu", "4e", 0.25, 0.504, 0.6452], ["Sb", "2b", 0.25, 0.75, 0.1594]], "relaxed_in": "r²SCAN", "starting_structure": "a calculated one from the Materials Project"}, "values": {"lines_allowed_by_symmetry": 12, "strongest_line_cm-1": null, "strongest_line_percent_of_area": null, "strongest_line_efficiency_1e-9_per_cm_per_sr": null, "total_efficiency_1e-9_per_cm_per_sr": null, "lines": [{"frequency_cm-1": 77, "symmetry": "B3g", "kinetic_energy_and_motion": "Cu 89%"}, {"frequency_cm-1": 89, "symmetry": "B2g", "kinetic_energy_and_motion": "Sb 72%, Cu 28%"}, {"frequency_cm-1": 93, "symmetry": "Ag", "kinetic_energy_and_motion": "Cu 100%"}, {"frequency_cm-1": 99, "symmetry": "Ag", "kinetic_energy_and_motion": "Sb 84%, Cu 16%"}, {"frequency_cm-1": 104, "symmetry": "B2g", "kinetic_energy_and_motion": "Cu 86%"}, {"frequency_cm-1": 112, "symmetry": "B3g", "kinetic_energy_and_motion": "Cu 68%, Sb 32%"}, {"frequency_cm-1": 132, "symmetry": "Ag", "kinetic_energy_and_motion": "Cu 100%"}, {"frequency_cm-1": 140, "symmetry": "B3g", "kinetic_energy_and_motion": "Cu 93%"}, {"frequency_cm-1": 159, "symmetry": "Ag", "kinetic_energy_and_motion": "Cu 84%, Sb 16%; stretches Cu–Sb"}, {"frequency_cm-1": 173, "symmetry": "B1g", "kinetic_energy_and_motion": "Cu 100%"}, {"frequency_cm-1": 183, "symmetry": "B3g", "kinetic_energy_and_motion": "Sb 50%, Cu 50%; stretches Cu–Sb"}, {"frequency_cm-1": 203, "symmetry": "B2g", "kinetic_energy_and_motion": "Cu 86%; stretches Cu–Sb"}], "optical_modes_by_where_symmetry_allows_them": {"Raman": "4Ag + B1g + 3B2g + 4B3g", "infrared": "3B1u + 3B2u + 2B3u", "neither Raman nor infrared": "Au"}}, "ground_state": {"method": "r²SCAN", "program": "dft", "energy_above_hull_meV_per_atom": 101, "magnetic_order": "none"}, "notes_on_the_results": {"notes": ["In r²SCAN the crystal has no gap, so any laser would be in resonance.", "A separate calculation of its harmonic spectrum, by frozen waves, found no imaginary mode at its own wavevectors.", "The remaining notes are on the crystal's structure and ground state.", "Another structure of this formula, one built by analogy with a form of Cu₃As, in space group I-43d, lies 11 meV per atom below the crystal."]}, "run_times": {"this_property": ["r²SCAN DFPT Γ-point phonons with their ground state (8 atoms, 756 k-points): 15 min on 16 vCPUs (Intel Xeon)."]}}